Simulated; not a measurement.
{"formula": "La2Au4Ga3Sn", "space_group": "P-4m2", "property": "Mössbauer parameters", "of": {"nucleus": "119Sn"}, "method": {"name": "r²SCAN", "program": "dft", "known_error": "In our tests its isomer shifts missed 27 measured ones by 0.12 mm/s on average, and its splittings were typically a quarter off, and too large for tin(II)."}, "notes": ["The parameters are for atoms at rest. Velocities are for the γ ray of 23.87 keV. The splitting has the sign of eQVzz, for the excited level's tabulated quadrupole moment Q of −132 mb (Stone, IAEA, INDC(NDS)-0833, 2021).", "The isomer shift is against CaSnO₃ or SnO₂, from the density at the nucleus by a straight line that is fitted to the measured shifts of 27 sites. How well it ranks similar crystals hasn't been tested.", "Spin–orbit coupling is left out, which can move the gradients at and beside Au and Sn. In our tests it moved some heavy elements' by next to nothing, and Bi's in Bi₂Se₃ by over half."], "structure": {"cell": {"a": 4.483, "c": 10.814}, "sites": [["La", "2g", 0, 0.5, 0.2384], ["Au", "1a", 0, 0, 0], ["Au", "1b", 0.5, 0.5, 0], ["Au", "2g", 0, 0.5, 0.6433], ["Ga", "1c", 0.5, 0.5, 0.5], ["Ga", "2g", 0, 0.5, 0.8753], ["Sn", "1d", 0, 0, 0.5]], "relaxed_in": "r²SCAN", "starting_structure": "a calculated one from the Alexandria database"}, "values": {"sites": {"Sn": {"isomer_shift_mm_per_s": 1.84, "quadrupole_splitting_mm_per_s": 0.89, "Vzz_1e21_V_per_m2": -10.8, "asymmetry": 0, "Vzz_axis": "along c"}}}, "ground_state": {"method": "r²SCAN", "program": "dft", "energy_above_hull_meV_per_atom": 11, "magnetic_order": "none"}, "notes_on_the_results": {"notes": ["By Löwdin's projections, Sn's valence shell holds 1.42 s and 2.86 p electrons, of which the p orbital along the axis of Vzz holds 1.07 electrons, and the two across it 0.89 each on average. These counts move charge from anions to cations, so they compare only between sites with like neighbours, and to about 0.03 electron. In our tests an imbalance of under 0.2 electron followed the gradient poorly. In a few test crystals an s electron was worth about +3.6 mm/s of shift, and a p electron −0.4."]}, "run_times": {"this_property": ["r²SCAN single point with electric field gradients (10 atoms, 1,960 k-points): 29 s on 16 vCPUs (AMD EPYC).", "r²SCAN single point with electric field gradients (10 atoms, 800 k-points): 58 s on 4 vCPUs (AMD EPYC).", "r²SCAN single point (10 atoms, 384 k-points): 38 s on 4 vCPUs (AMD EPYC).", "Together these used 14 vCPU-minutes."]}}